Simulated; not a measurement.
{"material": "amorphous SiO₂/largely crystalline HfO₂ with an oxide layer of 50% Ca and 50% Nb, at 3.6×10¹⁴ cations/cm²", "family": "thinner and thicker dipole layers between amorphous silica and largely crystalline hafnia", "design": {"dopant": "Ca", "codopant": "Nb", "share": 50, "cations": 4}, "added_cations_1e14_per_cm2": {"Ca": 1.81, "Nb": 1.81}, "method": "Learned potentials made this structure. NEP89 quenched the two films, and PET-MAD relaxed them, and then, with every mass set to 25 u, melted the middle of the stack at 5000 K, held it at 3200 K for 4.5 ps, cooled it to 1400 K in 9 ps and then to 100 K, and relaxed it. r²SCAN at 500 eV (PAW, Γ point, dipole correction) then relaxed it for up to 12 steps, towards 0.12 eV/Å. Atoms tagged 0 stayed where the potentials put them, and those tagged 2 moved as one body. The undoped stacks' and crystalline oxides' values were calculated beforehand in the DFT code, with the same PAW files. A threshold shift is the vacuum step of a blank, which is the same stack with a layer of HfO₂, less this stack's. The blank's layer has as many cations as this one. What HSE06 adds to the blank is taken from a blank with eight. No cell was tested for whether bonds still join the silica to the hafnia.", "check_against_measurements": "At this dose the method failed its check. With La, Al and Y, mean shifts from the blank were 0.165 V off, where predicting no shift gives 0.166, though the three came out in the measured order. From the stack with no layer, which wasn't the check's zero, they were 0.05 V off. The measured values were interpolated or scaled from other doses, and the other elements and quantities are unchecked at this one. No measured shift was compared for Ca. No measured shift was compared for Nb.", "limits": "There is no silicon channel, gate metal or fixed charge, and the layer was put at the interface by hand. The potentials have no explicit long-range electrostatics. PET-MAD's energies favour large dipoles more than r²SCAN's do, so it probably exaggerates differences between layers. The slab's free faces can set its gap. The melt's height is fixed by an assumed volume for each oxide, which the added thickness mostly repeats.", "note": "This is one small glass. Its step scatters from glass to glass by 0.6 to 1.2 V, depending on the layer, so only the mean of many is a prediction. A state's shares are as the DFT code divides it among the atoms, and another division would give other shares.", "zero_of_the_shifts": "The blank only adds HfO₂ to HfO₂, which should shift nothing, yet its vacuum step lies 0.21 ± 0.05 V from that of the stack with no layer, for an unknown cause. So the zero of these shifts is unsure by about that much, and those from the blank were mostly more negative than the measured ones.", "threshold_shift_of_all_cells_V": {"mean": -0.224, "standard_error": 0.067, "cells": 128, "mean_from_the_stack_with_no_layer": -0.011}, "r2SCAN": {"vacuum_step_hafnia_less_silica_eV": -1.238, "slab_gap_eV": 3.137, "highest_filled_state_shares": {"O": 0.94, "Si": 0.0, "Hf": 0.05, "Nb": 0.0, "Ca": 0.0}, "lowest_empty_state_shares": {"O": 0.29, "Si": 0.0, "Hf": 0.02, "Nb": 0.68, "Ca": 0.01}, "threshold_shift_V": -0.631, "largest_force_left_eV_per_angstrom": 0.094, "dopants": {"Ca": {"effective_coordination_number": 4.52, "oxygen_bond_angstrom": 2.264, "share_of_its_oxygens_on_Si": 0.11, "share_of_its_oxygens_on_Hf": 0.67}, "Nb": {"effective_coordination_number": 4.65, "oxygen_bond_angstrom": 1.934, "share_of_its_oxygens_on_Si": 0.0, "share_of_its_oxygens_on_Hf": 0.78}}, "Si_O_Si_bridges": 45, "oxygens_on_one_Si": 6, "O_O_bonds": 0}, "structure_from_the_learned_potentials": {"cell_angstrom": [10.5, 10.5, 28.0], "elements": "O O O O Si O O Si Si Si O O Si O O O O Si Si O O O O O Si Si O Si O O O O O Si Si Si O Si Si Si Si O O O O O O Si O O O O O O O O O O Si Si Si O O Si O O Si O O O Si O O O Hf O O Hf O O O Hf O O Hf O Hf Hf O O O O Hf Hf Hf O O O Hf Hf O O O O O O O Hf Hf Hf Hf O O Hf Hf O O O O Hf O O Hf Hf O Hf O Hf O O O Hf O O O O O O Hf O O O O O Nb Nb O Ca O O O Ca O O O", "tags": "01001011111001110110111010011010100000000111001001101010000100000110111021211212122221222112111221122222221111111222111112112112121212122222121111111111111", "positions_angstrom": [[6.782, 2.084, 7.492], [5.479, 4.809, 11.855], [2.41, 1.189, 8.289], [6.141, 0.869, 5.252], [9.217, 8.942, 12.364], [6.708, 7.78, 6.52], [5.724, 8.679, 14.626], [10.485, 0.993, 11.428], [10.103, 4.828, 9.73], [6.137, 8.78, 13.068], [0.684, 4.725, 13.0], [4.824, 8.987, 5.373], [7.979, 6.825, 6.938], [5.264, 2.256, 11.935], [7.22, 6.55, 10.473], [8.939, 8.616, 10.774], [10.348, 5.186, 8.174], [2.51, 0.306, 9.666], [8.61, 7.267, 9.902], [9.706, 1.882, 7.894], [1.37, 0.63, 10.735], [7.646, 3.732, 16.825], [8.862, 3.919, 10.104], [5.014, 4.557, 7.689], [5.252, 0.773, 11.194], [10.426, 5.354, 6.558], [1.465, 5.712, 6.106], [1.235, 3.731, 11.905], [2.27, 9.278, 9.227], [2.702, 5.34, 8.384], [1.0, 4.244, 10.391], [10.083, 3.88, 6.002], [2.875, 3.498, 12.156], [9.359, 0.531, 8.728], [7.016, 2.098, 5.879], [4.957, 0.007, 5.98], [5.346, 5.989, 5.43], [6.513, 0.741, 8.349], [1.21, 9.049, 8.012], [5.143, 7.518, 6.04], [9.977, 2.309, 6.348], [9.839, 6.331, 10.329], [0.269, 2.4, 12.154], [9.853, 10.445, 12.478], [9.336, 6.486, 6.063], [7.905, 10.429, 8.367], [3.85, 0.46, 10.516], [2.366, 6.455, 7.257], [0.948, 1.643, 6.013], [5.653, 10.161, 12.284], [6.25, 1.012, 9.935], [7.331, 5.355, 7.128], [9.528, 8.687, 15.684], [8.602, 1.874, 5.539], [4.145, 3.59, 9.936], [1.222, 7.476, 7.802], [6.362, 3.542, 5.479], [3.753, 7.246, 6.903], [2.174, 0.802, 6.693], [5.743, 6.322, 11.116], [5.979, 4.816, 6.408], [10.334, 9.829, 8.288], [5.356, 10.391, 7.578], [4.13, 4.898, 9.005], [1.809, 9.721, 6.665], [4.7, 6.176, 9.874], [4.367, 3.581, 11.544], [3.577, 0.885, 5.872], [9.358, 1.035, 10.263], [2.902, 5.544, 14.347], [0.046, 7.793, 14.792], [8.545, 7.534, 8.258], [7.616, 5.615, 20.921], [9.121, 6.435, 19.097], [2.364, 6.734, 21.218], [4.22, 6.199, 16.938], [5.542, 3.557, 15.092], [9.366, 1.483, 21.219], [9.347, 1.225, 19.141], [7.614, 8.141, 20.729], [7.502, 6.255, 16.82], [4.114, 4.15, 22.318], [4.106, 2.894, 20.735], [5.864, 8.107, 22.681], [2.364, 1.485, 21.219], [7.753, 8.828, 13.036], [5.866, 6.733, 21.213], [4.113, 9.4, 22.316], [2.367, 5.3, 22.748], [10.248, 3.368, 15.793], [5.524, 7.52, 12.181], [0.611, 8.141, 20.732], [7.712, 10.377, 18.634], [0.893, 4.733, 14.961], [4.268, 5.05, 18.804], [5.867, 5.299, 22.742], [0.612, 2.891, 20.737], [2.068, 9.209, 18.26], [2.423, 2.41, 17.315], [5.865, 1.483, 21.218], [9.365, 2.856, 22.69], [2.362, 8.107, 22.687], [5.864, 0.047, 22.744], [2.365, 0.049, 22.746], [4.114, 0.368, 20.926], [7.614, 2.891, 20.734], [5.857, 6.371, 19.085], [9.048, 7.702, 17.34], [7.564, 5.042, 18.64], [0.707, 5.332, 18.602], [3.931, 10.221, 18.587], [4.296, 8.674, 17.287], [7.829, 1.097, 17.1], [0.614, 9.396, 22.317], [7.615, 9.395, 22.315], [9.365, 0.046, 22.746], [2.027, 3.809, 18.701], [2.39, 1.074, 19.16], [7.159, 8.763, 17.478], [9.356, 2.46, 17.287], [9.47, 9.27, 18.556], [7.615, 0.366, 20.928], [2.385, 7.501, 17.08], [5.787, 7.686, 16.372], [9.364, 8.104, 22.684], [0.598, 10.46, 18.778], [2.527, 6.403, 19.103], [7.616, 4.149, 22.314], [5.815, 0.55, 19.035], [9.364, 5.298, 22.744], [3.89, 1.014, 17.12], [0.615, 4.148, 22.321], [1.793, 5.448, 16.716], [5.863, 2.858, 22.686], [0.627, 1.289, 17.255], [0.615, 0.364, 20.927], [0.617, 5.613, 20.928], [2.363, 2.858, 22.691], [9.366, 6.732, 21.215], [4.106, 8.143, 20.732], [9.523, 4.047, 18.523], [4.114, 5.617, 20.927], [5.968, 3.89, 18.906], [0.466, 7.184, 17.701], [7.07, 4.735, 15.248], [3.934, 4.71, 15.538], [10.083, 6.263, 15.18], [7.736, 3.396, 11.762], [1.585, 8.024, 15.313], [2.524, 3.249, 15.426], [4.091, 3.688, 17.304], [5.841, 2.245, 17.198], [7.963, 4.422, 13.744], [10.272, 8.032, 13.19], [5.703, 6.04, 14.985]]}, "structure_after_r2SCAN": {"cell_angstrom": [10.5, 10.5, 28.0], "elements": "O O O O Si O O Si Si Si O O Si O O O O Si Si O O O O O Si Si O Si O O O O O Si Si Si O Si Si Si Si O O O O O O Si O O O O O O O O O O Si Si Si O O Si O O Si O O O Si O O O Hf O O Hf O O O Hf O O Hf O Hf Hf O O O O Hf Hf Hf O O O Hf Hf O O O O O O O Hf Hf Hf Hf O O Hf Hf O O O O Hf O O Hf Hf O Hf O Hf O O O Hf O O O O O O Hf O O O O O Nb Nb O Ca O O O Ca O O O", "tags": "01001011111001110110111010011010100000000111001001101010000100000110111021211212122221222112111221122222221111111222111112112112121212122222121111111111111", "positions_angstrom": [[6.782, 2.084, 7.492], [5.426, 4.871, 11.84], [2.41, 1.189, 8.289], [6.141, 0.869, 5.252], [9.123, 9.006, 12.305], [6.708, 7.78, 6.52], [5.581, 8.832, 14.539], [10.448, 1.026, 11.424], [10.091, 4.841, 9.723], [6.063, 8.844, 13.005], [0.553, 4.812, 12.87], [4.824, 8.987, 5.373], [7.979, 6.825, 6.938], [5.227, 2.313, 11.926], [7.202, 6.561, 10.472], [8.879, 8.656, 10.723], [10.348, 5.186, 8.174], [2.48, 0.312, 9.67], [8.591, 7.274, 9.897], [9.706, 1.882, 7.894], [1.315, 0.601, 10.723], [7.391, 3.915, 16.675], [8.845, 3.935, 10.074], [5.014, 4.557, 7.689], [5.217, 0.842, 11.165], [10.426, 5.354, 6.558], [1.465, 5.712, 6.106], [1.199, 3.769, 11.875], [2.277, 9.281, 9.222], [2.702, 5.34, 8.384], [0.986, 4.221, 10.342], [10.083, 3.88, 6.002], [2.837, 3.579, 12.162], [9.359, 0.531, 8.728], [7.016, 2.098, 5.879], [4.957, 0.007, 5.98], [5.346, 5.989, 5.43], [6.513, 0.741, 8.349], [1.21, 9.049, 8.012], [5.143, 7.518, 6.04], [9.977, 2.309, 6.348], [9.821, 6.342, 10.326], [0.29, 2.413, 12.159], [9.734, 10.516, 12.456], [9.336, 6.486, 6.063], [7.905, 10.429, 8.367], [3.805, 0.524, 10.523], [2.366, 6.455, 7.257], [0.948, 1.643, 6.013], [5.653, 10.228, 12.22], [6.219, 1.068, 9.913], [7.331, 5.355, 7.128], [9.396, 8.913, 15.538], [8.602, 1.874, 5.539], [4.12, 3.602, 9.943], [1.222, 7.476, 7.802], [6.362, 3.542, 5.479], [3.753, 7.246, 6.903], [2.174, 0.802, 6.693], [5.71, 6.369, 11.086], [5.979, 4.816, 6.408], [10.334, 9.829, 8.288], [5.356, 10.391, 7.578], [4.13, 4.898, 9.005], [1.809, 9.721, 6.665], [4.693, 6.199, 9.833], [4.326, 3.637, 11.55], [3.577, 0.885, 5.872], [9.34, 1.076, 10.245], [2.705, 5.765, 14.184], [-0.085, 7.975, 14.693], [8.545, 7.534, 8.258], [7.353, 5.874, 20.734], [8.866, 6.659, 18.922], [2.101, 6.993, 21.031], [3.985, 6.402, 16.81], [5.298, 3.753, 14.936], [9.103, 1.741, 21.032], [9.088, 1.454, 18.958], [7.351, 8.4, 20.542], [7.282, 6.446, 16.664], [3.851, 4.409, 22.131], [3.843, 3.152, 20.548], [5.602, 8.365, 22.494], [2.101, 1.744, 21.032], [7.679, 8.822, 13.0], [5.603, 6.991, 21.026], [3.851, 9.658, 22.129], [2.104, 5.559, 22.561], [10.015, 3.551, 15.635], [5.459, 7.588, 12.114], [0.348, 8.399, 20.545], [7.463, 10.59, 18.457], [0.664, 4.912, 14.832], [4.022, 5.24, 18.646], [5.605, 5.557, 22.555], [0.35, 3.15, 20.55], [1.827, 9.433, 18.115], [2.153, 2.606, 17.108], [5.602, 1.742, 21.031], [9.102, 3.114, 22.503], [2.099, 8.366, 22.5], [5.602, 0.306, 22.558], [2.103, 0.308, 22.559], [3.851, 0.627, 20.739], [7.351, 3.15, 20.547], [5.608, 6.598, 18.894], [8.836, 7.914, 17.168], [7.326, 5.244, 18.491], [0.455, 5.534, 18.446], [3.672, 10.459, 18.416], [4.078, 8.884, 17.173], [7.583, 1.282, 16.91], [0.351, 9.655, 22.13], [7.352, 9.654, 22.128], [9.102, 0.304, 22.559], [1.736, 3.994, 18.505], [2.131, 1.312, 18.977], [6.948, 8.965, 17.322], [9.101, 2.65, 17.116], [9.23, 9.491, 18.386], [7.352, 0.625, 20.741], [2.183, 7.706, 16.98], [5.565, 7.855, 16.291], [9.101, 8.363, 22.497], [0.349, 10.675, 18.611], [2.282, 6.603, 18.936], [7.353, 4.408, 22.128], [5.56, 0.785, 18.841], [9.101, 5.557, 22.557], [3.612, 1.204, 16.917], [0.352, 4.406, 22.134], [1.586, 5.648, 16.552], [5.601, 3.117, 22.499], [0.367, 1.475, 17.07], [0.352, 0.623, 20.74], [0.354, 5.872, 20.741], [2.1, 3.116, 22.504], [9.104, 6.991, 21.028], [3.843, 8.402, 20.545], [9.273, 4.257, 18.341], [3.851, 5.876, 20.74], [5.719, 4.105, 18.733], [0.245, 7.388, 17.56], [6.834, 4.924, 15.111], [3.699, 4.936, 15.387], [9.89, 6.465, 15.08], [7.675, 3.476, 11.715], [1.445, 8.214, 15.2], [2.281, 3.458, 15.243], [3.828, 3.88, 17.144], [5.573, 2.428, 16.993], [7.778, 4.586, 13.646], [10.218, 8.115, 13.076], [5.465, 6.23, 14.866]]}, "run_times": ["melt and quench of 2 cells with the learned potential PET-MAD, 64 runs (155 atoms): 2,238 to 5,243 s each on 4 vCPUs (AMD EPYC, Intel Xeon).", "r²SCAN relaxation, 128 runs (155 atoms): 98 to 640 s each on 16 vCPUs (AMD EPYC, Intel Xeon).", "HSE06 single point, 4 runs (155 atoms): 400 to 647 s each on 16 vCPUs (AMD EPYC)."]}